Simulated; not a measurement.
{"formula": "CsOsO3N", "space_group": "Pnma", "property": "spin–orbit splittings at the band edges", "method": {"name": "r²SCAN with spin–orbit coupling", "program": "dft", "known_error": "In our tests on 11 semiconductors with no atom heavier than tellurium, r²SCAN's split-off energies were typically 5% under the measured ones (in Carrier and Wei, arXiv:cond-mat/0403409), while its gaps are usually too narrow, and its spin splittings have had only one test against measurement (Sakano et al., arXiv:1205.3005)."}, "notes": ["The bands, and so the gap, were made self-consistent with spin–orbit coupling, with no atom moved.", "The crystal has an inversion, which with time reversal keeps every level twofold, so no band's spins are split.", "Coordinates of k are in the reciprocal axes of the conventional cell.", "The remaining notes are on the crystal's structure and ground state.", "The gap in r²SCAN is typically 20 to 30% too narrow, by our tests."], "structure": {"cell": {"a": 8.431, "b": 7.274, "c": 8.076}, "sites": [["Cs", "4c", 0.1343, 0.25, 0.1568], ["Os", "4c", 0.1219, 0.25, 0.6601], ["O", "4c", 0.4655, 0.25, 0.9807], ["O", "8d", 0.12, 0.0537, 0.7837], ["N", "4c", 0.2918, 0.25, 0.5519]], "relaxed_in": "r²SCAN", "starting_structure": "a measured one from the Crystallography Open Database"}, "values": {"r²SCAN_gap_without_the_coupling_eV": 3.33, "r²SCAN_gap_with_the_coupling_eV": 3.29, "valence_top_at": "Γ", "conduction_bottom_at": "zone-boundary point k = (0, 0.5, 0)", "valence_spin_splitting_meV": 0, "valence_spin_splitting_coefficient_α_eV_Å": 0, "conduction_spin_splitting_meV": 0, "conduction_spin_splitting_coefficient_α_eV_Å": 0}, "ground_state": {"method": "r²SCAN", "program": "dft", "energy_above_hull_meV_per_atom": 112, "magnetic_order": "none"}, "notes_on_the_results": {"notes": ["Without the coupling, neither edge is a threefold level that lies clear of the other bands, so no split-off energy is given."]}, "run_times": {"this_property": ["r²SCAN+SOC single point with band energies (24 atoms, 24 k-points, with a search for the band edges over many further k-points): 28 s on 16 vCPUs (AMD EPYC)."]}}